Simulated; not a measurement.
{"formula": "PtO2(O2)", "space_group": "C2/m", "property": "orbital make-up of the electronic states", "method": {"name": "r²SCAN+rVV10, with Löwdin's projections of the states", "program": "our DFT code", "known_error": "In our tests on 61 crystals, our DFT code and VASP agreed within 0.05 eV on a centre and 1 point on a share nine times in ten, but another choice of orbitals often changes a share by 10 to 60% of itself, and typically moves a centre by 0.1 eV, or by 0.3 for an early metal's d and 0.7 for a metal's p."}, "notes": ["Our DFT code projects the states on free atoms' orbitals, made orthogonal by Löwdin's method, and our own script averages over energy, so counts and shares are approximate.", "A shell's centre is the mean energy of the middle 80% of its filled states, over all its element's atoms, and its marks are the means around their 10% and 90% points. Its count includes its share of the bonds, so a formally empty shell has one too.", "What a shell has below the lowest energy that is counted, as in the 2s bands of N, O and F, is left out, so its count can be short.", "Energies are from the valence-band top, and states are counted down to −12 eV. A shell may have gaps between its marks, so its centre is a mean and needn't be a level. Weight in a distant band can pull a mark far out, and the centre too.", "The shares of the highest filled and the lowest empty state are means over any states that are degenerate with them. Those within 0.3 eV can differ, since a flatter band nearby can outweigh that state.", "The rest of the states lies in shells that aren't named, such as most elements' outer s, or in no orbital, as between the atoms. Most metals' empty p shells aren't projected on, so their neighbours' counts and shares take in part of that weight.", "These states are calculated without spin–orbit coupling, which would split Pt 5d.", "The remaining notes are on the crystal's structure and ground state.", "Where the moments lie on non-metals, the gap in r²SCAN+rVV10 can be far narrower than a hybrid functional's.", "r²SCAN+rVV10 can choose the wrong magnetic order, or give one to a crystal that really has none."], "caution": "The crystal's structure or ground state is in some doubt; see the notes after the results.", "structure": {"cell": {"a": 5.393, "b": 3.108, "c": 8.549, "beta": 113.76}, "sites": [["Pt", "2a", 0, 0, 0], ["O", "4i", 0.0699, 0, 0.5751], ["O", "4i", 0.4098, 0, 0.12]], "relaxed_in": "r²SCAN+rVV10", "starting_structure": "a calculated one from the Alexandria database"}, "values": {"filled_shells": {"Pt 5d": {"electrons_per_atom": 7.6, "centre_eV": -3.71, "lower_mark_eV": -7.3, "upper_mark_eV": -0.9}, "O 2p": {"electrons_per_atom": 4.3, "centre_eV": -4.56, "lower_mark_eV": -7.5, "upper_mark_eV": -0.6}}, "shares_within_0.3_eV_of_the_valence_band_top_percent": {"O 2p": 50, "Pt 5d": 44, "the rest": 7}, "shares_within_0.3_eV_of_the_conduction_band_bottom_percent": {"Pt 5d": 48, "O 2p": 43, "the rest": 9}, "shares_of_the_highest_filled_state_percent": {"Pt 5d": 46, "O 2p": 45, "the rest": 9}, "shares_of_the_lowest_empty_state_percent": {"Pt 5d": 46, "O 2p": 44, "the rest": 10}}, "ground_state": {"method": "r²SCAN+rVV10", "program": "our DFT code", "energy_above_hull_meV_per_atom": 56, "magnetic_order": "antiferromagnetic"}, "notes_on_the_results": {"notes": ["The remaining notes are on the crystal's structure and ground state.", "In its magnetic order, a distortion strains the crystal by up to 1.1% and shifts atoms by up to 0.06 Å, which is averaged out in the structure that is given."]}, "run_times": {"this_property": ["Our DFT code, r²SCAN+rVV10 single point with density of states (10 atoms, 160 k-points, 1,386-point k-mesh for the density of states, spin-polarised): 49 s on 16 vCPUs (AMD EPYC)."]}}